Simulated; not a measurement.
{"formula": "Rb2NpBr4Cl2", "space_group": "C2/m", "property": "relaxed structure and formation energy", "method": {"name": "r²SCAN+U (U = 1 eV on Np)", "program": "dft", "known_error": "On 18 oxides and halides of Np and Pu in our tests, each left out of the fit of its elements' energies, it missed measured formation enthalpies by 0.04 eV per atom on average, but, partly against estimated enthalpies, it put some halides 0.05 to 0.27 too low."}, "notes": ["A learned potential took the relaxation's first steps, and DFT finished it. No distortion of lower symmetry was looked for, except any that an order of spins or orbitals brings, so the crystal may be unstable against one.", "The values with spin–orbit coupling rest on a further run, with no atom moved and the spins started along c. All the others leave it out.", "The hull is built from a list of measured and predicted phases of these elements, in the same method. Most of those were relaxed by a learned potential and then loosely by DFT, which in a few left the potential's cell as it was.", "The energies of the metals with a U, and of O₂, F₂ and Cl₂, each have a shift that is fitted to measured formation enthalpies.", "In our tests on halides, partly against estimated enthalpies, the method favoured trivalent Np too much, by up to 0.25 eV per atom, which bears on the energy above the hull.", "The formation energy is relative to bcc Rb, Np's fitted energy, solid Br₂ and Cl₂'s fitted energy.", "Our list of phases has no other structure of this formula, so none was compared.", "The moments on neptunium are the spins alone, without the orbital moment, which opposes the spin and is usually as large or larger. The real moments on neptunium, and their order, may be quite different, or they may vanish.", "Neptunium has no stable isotope, so this crystal is radioactive.", "Its gap is called direct or indirect in the zone of the magnetic cell, which is twice as large as the crystal's primitive cell and folds its bands.", "The formation energy isn't corrected for spin–orbit coupling.", "In our tests on NpO₂ and PuO₂, the gap in r²SCAN+U was 0.9 to 1.4 eV too narrow (against the measured gaps in McCleskey et al., J. Appl. Phys. 113, 013515, 2013).", "With spin–orbit coupling a gap in r²SCAN+U is usually too narrow, so it needn't be nearer the real one than the gap without.", "r²SCAN+U can choose the wrong magnetic order, or give one to a crystal that really has none."], "caution": "Some of these results are doubtful; see the notes after them.", "structure": {"cell": {"a": 12.852, "b": 7.76, "c": 6.337, "beta": 96.49}, "sites": [["Rb", "4i", 0.3383, 0, 0.7216], ["Np", "2a", 0, 0, 0], ["Br", "8j", 0.0983, 0.2569, 0.7899], ["Cl", "4i", 0.1572, 0, 0.2938]], "relaxed_in": "r²SCAN+U (U = 1 eV on Np)", "before_relaxation": {"source": "a calculated one from the Alexandria database", "space_group": "C2/m", "cell": {"a": 13.043, "b": 7.885, "c": 6.654, "beta": 99.6}, "sites": [["Rb", "4i", 0.3297, 0, 0.7395], ["Np", "2a", 0, 0, 0], ["Br", "8j", 0.0927, 0.2527, 0.7999], ["Cl", "4i", 0.1611, 0, 0.2889]]}}, "values": {"formation_energy_eV_per_atom": -1.984, "energy_above_hull_meV_per_atom": 6, "band_gap_eV": 2.23, "gap_is_direct": true, "least_direct_gap_eV": 2.23, "density_g_per_cm3": 4.22, "volume_Å3_per_atom": 34.89, "magnetic_order": "antiferromagnetic", "kind_of_order_is_decided_in_this_method": false, "net_moment_μB_per_formula_unit": 0.0, "band_gap_with_spin_orbit_eV": 2.11, "dimensions_of_bonding": 3, "is_polar": false, "nearest_neighbours_Å": {"Np–Cl": 2.59, "Np–Br": 2.78, "Rb–Cl": 3.37}, "neighbours": {"Rb": "3 Cl (1 at 3.37 and 2 at 3.88 Å) and 8 Br at 3.64 to 3.92 Å [1 more Cl at 4.52 Å]", "Np": "2 Cl at 2.59 Å and 4 Br at 2.78 Å [NpCl₂Br₄ octahedron]", "Br": "1 Np at 2.78 Å and 4 Rb at 3.64 to 3.92 Å", "Cl": "1 Np at 2.59 Å and 3 Rb (1 at 3.37 and 2 at 3.88 Å)"}, "lowest_mixture_of_other_formulas": [{"formula": "Rb2NpBr6", "space_group": "P4/mnc", "share_of_atoms": 0.667, "formation_energy_eV_per_atom": -1.866, "structure_is_by_analogy": true}, {"formula": "Rb2NpCl6", "space_group": "P2_1/c", "share_of_atoms": 0.333, "formation_energy_eV_per_atom": -2.239, "structure_is_from": "Alexandria"}], "energy_above_that_mixture_meV_per_atom": 6}, "notes_on_the_results": {"notes": ["The lowest orders that were compared lie within 1 meV per magnetic atom of each other, so in this method the crystal would order only below about 10 K, if at all, unless other pairs of spins couple more strongly.", "The magnetic order is undecided, since the lowest states are too close to rank with confidence.", "The gap depends on the order: in r²SCAN+U and on the same k-points, another state, with a net moment of 3.0 μB per formula unit, has a gap that is 0.19 eV narrower.", "Occupations of the f shells' natural orbitals, out of 1 for each spin, with U = 1 eV on Np: Np, majority 1.00 × 3, 0.16 × 2, 0.15, 0.00 and minority 0.10 × 2, 0.09, 0.03 × 3, 0.00. These 5f orbitals are found without spin–orbit coupling, which would mix them, so the real states are combinations of them.", "The electrons with a U may settle in several states, and this is the lowest that a search found in this cell."]}, "run_times": {"relaxation_and_ground_state": ["The learned potential PET-OMat, first guess at the structure, which DFT may not use (9 atoms): 8 s on 4 vCPUs (AMD EPYC).", "r²SCAN+U single point, 13 runs: from 16 s (9 atoms, 24 k-points, spin-polarised, light settings) to 42 s (18 atoms, 12 k-points, spin-polarised, light settings) on 4 vCPUs, summing to 6.8 min.", "r²SCAN+U single point, 5 runs (spin-polarised): from 17 s (18 atoms, 18 k-points, light settings) to 3.6 min (18 atoms, 72 k-points) on 16 vCPUs (Intel Xeon), summing to 6.0 min.", "r²SCAN+U search for the lowest filling of the orbitals, 2 runs (spin-polarised, light settings): 14 s (9 atoms, 9 k-points) and 44 s (18 atoms, 6 k-points) on 4 vCPUs.", "r²SCAN+U relaxation (9 atoms, 30 k-points, spin-polarised, 14 steps): 2.8 min on 16 vCPUs (Intel Xeon).", "r²SCAN+U single point with band energies, 4 runs (18 atoms, spin-polarised): from 42 s (12 k-points, bands at 11 k-points) to 2.6 min (72 k-points, bands at 74 k-points) on 16 vCPUs (Intel Xeon), summing to 7.4 min.", "r²SCAN+U+SOC single point with band energies, 2 runs (18 atoms, 12 k-points): 2.8 min (bands at 11 k-points) and 33 min (with a search for the band edges over many further k-points) on 16 vCPUs.", "Together these used 14 vCPU-hours."]}}